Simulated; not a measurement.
{"formula": "RbCl", "space_group": "Fm-3m", "property": "the gap and the moments in a hybrid functional", "method": {"name": "a hybrid functional, starting from the crystal as relaxed in r²SCAN+rVV10", "program": "dft", "settings": {"hybrid": "PBE0"}, "run_in": "PBE0", "as_run": ["The DFT code calculated the crystal as relaxed in r²SCAN+rVV10, with no atom moved, in PBE0, which has 25% exact exchange at every range, with the rest of exchange and correlation from PBE."], "in_general": "Bands and any moments are made self-consistent in the hybrid from the ground state's magnetic order, with atoms held and without spin–orbit coupling. The less a crystal screens, the more exact exchange it needs. In our tests against 125 nonmagnetic solids' measured gaps, HSE06 was mostly nearer where PBE0 gave under 5 eV, which averaged 0.5 too wide. PBE0 was nearer above. Beyond 6.5 eV both fell short. The DFT code gives the levels and the moments, and our own scripts find the band edges among them."}, "notes": ["The DFT code calculated the crystal as relaxed in r²SCAN+rVV10, with no atom moved, in PBE0, which has 25% exact exchange at every range, with the rest of exchange and correlation from PBE."], "values": {"band_gap_by_PBE0_in_eV": 7.09}, "structure": {"cell": {"a": 6.547}, "sites": [["Rb", "4a", 0, 0, 0], ["Cl", "4b", 0.5, 0.5, 0.5]], "relaxed_in": "r²SCAN+rVV10", "starting_structure": "a measured one from the Crystallography Open Database"}, "notes_on_the_results": {"notes": ["Band gap (PBE0): 7.09 eV, direct, at Γ. r²SCAN+rVV10's own gap is 5.53 eV, and direct."]}, "run_times": {"this_calculation": ["PBE0 single point (2 atoms, 4×4×4 k-mesh): 6 s on 16 vCPUs (Intel Xeon)."]}}